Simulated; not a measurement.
{"formula": "Nb5Ga3", "space_group": "I4/mcm", "property": "pair of antisites", "of": {"defect": "Ga and Nb on each other's sites", "charge": 0}, "method": {"name": "r²SCAN supercell, relaxed in a fixed cell", "program": "dft", "known_error": "It wasn't checked against measurement; in our tests larger cells changed it by up to 0.52 eV, and may change it by more where the two atoms aren't neighbours or leave their sites."}, "notes": ["Two nearby atoms of unlike elements, from among Ga and Nb, were exchanged in a supercell of 48 atoms that repeats every 10.3 Å, and all atoms were relaxed in the fixed cell.", "An element's sites are numbered in the order in which the structure lists them."], "structure": {"cell": {"a": 10.318, "c": 5.053}, "sites": [["Nb", "4b", 0, 0.5, 0.25], ["Nb", "16k", 0.0759, 0.2207, 0], ["Ga", "4a", 0, 0, 0.25], ["Ga", "8h", 0.1652, 0.6652, 0]], "relaxed_in": "r²SCAN", "starting_structure": "a calculated one from the Materials Project"}, "values": {"energy_to_exchange_two_nearby_atoms_eV": 2.46}, "ground_state": {"method": "r²SCAN", "program": "dft", "energy_above_hull_meV_per_atom": 10, "magnetic_order": "none"}, "notes_on_the_results": {"notes": ["The cheapest pair is Ga2–Nb1 (2.72 Å), whose exchange takes 2.46 eV.", "The mean distance to the atoms that were nearest to each site goes from 2.82 to 2.86 Å with Nb on Ga2's site (1 Ga and 9 Nb, which end at 2.66 to 2.98 Å) and from 2.66 to 2.72 Å with Ga on Nb1's site (3 Nb and 3 Ga, which end at 2.60 to 2.84 Å).", "A learned potential (PET-OMat) gave DFT its first guesses, and found no other low minimum by pushing the atoms around this pair, leaving aside any in which it goes back. Also relaxed: Ga2–Nb2 (2.75 Å), 0.27 eV higher; Ga2–Nb2 (2.73 Å), 0.30 eV higher; Ga2–Nb2 (2.94 Å), 0.33 eV higher; Ga1–Nb2 (2.72 Å), 0.93 eV higher; Ga1–Nb1 (5.74 Å), 0.97 eV higher; Ga1–Nb1 (5.16 Å), 1.04 eV higher. That comparison is only on the relaxation's coarser k-points."]}, "run_times": {"this_property": ["The learned potential PET-OMat, relaxations of a supercell with an antisite pair (48 atoms, 7 defect positions): 26 s on 16 vCPUs (AMD EPYC).", "r²SCAN relaxation in a fixed cell, 8 runs (48 atoms, 3×3×3 k-mesh): from 36 s (5 steps) to 75 s (6 steps) on 16 vCPUs, summing to 6.9 min.", "r²SCAN single point, 16 runs: from 40 s (16 atoms, 600 k-points) to 2.3 min (48 atoms, 200 k-points) on 16 vCPUs, summing to 21 min.", "r²SCAN single point (16 atoms, 81 k-points): 6 s on 4 vCPUs (AMD EPYC 9R45).", "Together these used 7.6 vCPU-hours.", "Its runs, timed or not, include those on the perfect crystal."]}}